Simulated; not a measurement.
{"formula": "Cs2Pa2S5", "space_group": "Cmce", "property": "band gap", "method": {"name": "HSE06, without phonons or spin–orbit coupling", "program": "dft", "known_error": "We have no test on such magnets, and in our tests on four magnetic dioxides of actinides HSE06 missed the measured gap by 0.3 eV on average."}, "notes": ["HSE06 with spin–orbit coupling isn't set up here for magnets.", "Spin–orbit coupling, which is left out, splits a partly filled f shell, and may change this gap markedly.", "Coordinates of k are in the reciprocal axes of the conventional cell.", "The remaining notes are on the crystal's structure and ground state.", "Few compounds of Pa have been made, so a missing competing phase is likelier than usual.", "A partly filled 5f shell has several states in r²SCAN, and a calculation can end in one that is up to 0.1 eV per atom above the lowest, with another gap and another ranking of the magnetic orders.", "r²SCAN puts the filled 5f levels of protactinium too high and the empty ones too low, so the real gap may be much wider than r²SCAN's.", "The ground state's two gaps alone don't show whether spin–orbit coupling has inverted the bands.", "r²SCAN+rVV10 can choose the wrong magnetic order, or give one to a crystal that really has none."], "caution": "The crystal's structure or ground state is in some doubt; see the notes after the results.", "structure": {"cell": {"a": 16.766, "b": 7.654, "c": 7.659}, "sites": [["Cs", "8d", 0.2099, 0, 0], ["Pa", "8f", 0, 0.1602, 0.3397], ["S", "4a", 0, 0, 0], ["S", "16g", 0.1029, 0.1453, 0.6451]], "relaxed_in": "r²SCAN+rVV10", "starting_structure": "a calculated one from the Open Quantum Materials Database"}, "values": {"band_gap_eV": 0.73, "gap_type": "direct", "valence_top_at": "zone-boundary point k = (1, 0, 0)", "conduction_bottom_at": "zone-boundary point k = (1, 0, 0)", "least_direct_gap_eV": 0.73, "band_gap_with_spin_orbit_eV": null, "sizes_of_the_largest_moments_within_atomic_spheres_μB": {"Pa": 0.86}}, "ground_state": {"method": "r²SCAN+rVV10", "program": "dft", "energy_above_hull_meV_per_atom": 0, "band_gap_eV": 0.12, "band_gap_with_spin_orbit_eV": 0.1, "magnetic_order": "ferromagnetic", "kind_of_order_is_decided_in_this_method": false}, "notes_on_the_results": {"notes": ["Both edges belong to the majority spin.", "The remaining notes are on the crystal's structure and ground state.", "The ground state's moments on protactinium are the spins alone, without the orbital moments that spin–orbit coupling brings. The real moments on protactinium, and their order, may be quite different, or they may vanish.", "The magnetic order is undecided, since the lowest states are too close to rank with confidence."]}, "run_times": {"this_property": ["HSE06 single point with band energies, 2 runs (18 atoms, 3×3×3 k-mesh, spin-polarised): 24 min (bands at 7 k-points) and 30 min (bands at 5 k-points) on 16 vCPUs (Intel Xeon).", "HSE06 single point with band energies (18 atoms, 3×3×3 k-mesh, bands at 7 k-points, spin-polarised): 7.8 min on 32 vCPUs (Intel Xeon).", "PBEsol+U single point, 3 runs (18 atoms, 6 k-points, spin-polarised): 17 s to 2.6 min each on 4 vCPUs (Intel Xeon), summing to 4.0 min.", "PBEsol+U search for the lowest filling of the orbitals (18 atoms, 6 k-points, spin-polarised, light settings): 3.4 min on 4 vCPUs (Intel Xeon).", "Together these used 19 vCPU-hours."]}}